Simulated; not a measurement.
{"formula": "Ti6SiTe2", "space_group": "P-62m", "property": "optical response and colour of a metal", "method": {"name": "r²SCAN", "program": "dft", "known_error": "In our tests on 21 metals, its reflectance near 633 nm missed the measured one by 4 percentage points in the median, but by 19 to 28 in copper, TiN and AuAl₂, and in an earlier test by 38 in VN."}, "notes": ["The spectrum is that of independent particles, without local fields or spin–orbit coupling. The free electrons' damping isn't calculated, but taken as 0.1 eV. The transitions between bands are smeared by 0.1 eV, and their lifetimes, which would smooth peaks and dips, are left out.", "A reflectance is a flat surface's at normal incidence, and the colour is that of its mirror reflection in daylight. They and ε are means over polarisations. The film is free-standing and has that mean ε, and the sunlight is AM1.5G. The sphere is far smaller than the wavelength, and a value for a range is a mean over photon energy.", "These are the figures of the magnetic order that is given, and can change much with that order. The plasma energy and colour can be far off if the moments are false.", "The lowest plasmon is taken as the first energy at which ε₁ rises through zero with an ε₂ under 2, or under 5 if that zero is sharp. The strongest peak of energy loss can lie far higher. Over 8 eV ε₁ often grazes zero, so the plasmon can be many eV wide, and another zero could have counted. Its energy hasn't been tested against measurement."], "caution": "The crystal's structure or ground state is in some doubt; see the notes after the results.", "values": {"unscreened_plasma_energy_of_free_electrons_eV": 1.43, "least_unscreened_plasma_energy_over_polarisations_eV": 1.23, "polarisation_of_plasmon_and_onset": "along c", "lowest_plasmon_eV": 18.54, "interband_onset_eV": null, "reflectance_percent": {"450 nm": 46, "550 nm": 56, "633 nm": 58, "650 nm": 58}, "permittivity_at_633_nm": {"ε1": -3.2, "ε2": 22}, "interband_ε2": {"0.5 eV": 61, "0.75 eV": 39, "1 eV": 38, "1.25 eV": 38, "1.5 eV": 35, "2 eV": 21, "3 eV": 11, "5 eV": 10}, "plasmonic_quality_−ε1/ε2_at_633_nm": 0.15, "colour_CIELAB": {"L*": 79, "a*": -2, "b*": 9, "C*": 9}, "sunlight_absorbed_by_an_opaque_piece_percent": 43, "daylight_through_a_10_nm_film_percent": 24, "width_of_hyperbolic_range_eV": 0.0, "absorption_of_a_small_sphere_in_water_um2_per_um3": {"400 to 700 nm": 18, "700 to 1350 nm": 3.9}, "mean_interband_ε2_from_800_to_2500_nm": 41}, "structure": {"cell": {"a": 7.101, "c": 3.668}, "sites": [["Ti", "3f", 0.3776, 0, 0], ["Ti", "3g", 0.7606, 0, 0.5], ["Si", "1a", 0, 0, 0], ["Te", "2d", "1/3", "2/3", 0.5]], "relaxed_in": "r²SCAN", "starting_structure": "a guess, made by putting other elements into another crystal's structure, and relaxing or resizing it with learned potentials"}, "ground_state": {"method": "r²SCAN", "program": "dft", "energy_above_hull_meV_per_atom": 33, "magnetic_order": "ferromagnetic"}, "notes_on_the_results": {"notes": ["The free electrons' plasma energy is 1.43 eV (1.2 across c and 1.8 along c). The plasmon is given for light polarised along c, where the crystal conducts best. That polarisation's ε₁ first rises through zero at 0.10 eV, but with an ε₂ of 222 that is too damped to count as a plasmon. The lowest zero that is sharp, or has little loss, is the plasmon at 18.54 eV.", "Up to 8 eV, the mean ε₂ of the transitions between bands has a local peak of 12 at 4.8 eV. For light polarised along c, the ε₂ of the transitions between bands is already over 1 at 0.3 eV, the lowest energy that is looked at, so no onset is given. A clear window, in which it stays under 1 just above the plasmon, is looked for only where the plasmon lies under 5 eV.", "At 633 nm, depending on the polarisation, it reflects 57% across c and 59% along c, a contrast of 2 points.", "Between 0.5 and 5 eV, a small sphere of it in water absorbs with its most prominent peak at 3.80 eV, where its cross-section for each volume is 44 μm² per μm³ and ε is 0.35 + 6.9i. The sphere's plasmon needs ε₁ near −3.5 and a small ε₂.", "From 5.71 eV to 6.00 eV, ε₁ is negative for one polarisation and positive for another, and that is the widest of several such stretches. But to count as hyperbolic it has to be larger in size than ε₂ in both, and no such range is 0.05 eV wide. Within that stretch it comes nearest at 5.84 eV, where ε is −0.91 + 8.8i across c and 0.91 + 8.7i along c.", "The remaining notes are on the crystal's structure and ground state.", "DFT often gives a metal weak moments that the real one lacks, so this one's may not be real."]}, "run_times": {"this_property": ["r²SCAN single point with independent-particle optics (9 atoms, 672 k-points, 78 empty bands, k·p interpolation between the k-points, spin-polarised): 63 min on 4 vCPUs (AMD EPYC)."]}}